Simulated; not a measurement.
{"film": "amorphous In–Zn oxide (In:Zn = 1:5)", "defect": "an oxygen vacancy", "method": "Plane-wave PAW DFT in VASP 6.6.1, with the potentials In_d, Ga_d_GW, Zn, O and H, at 450 eV, in a periodic amorphous cell of about 72 metal atoms, made self-consistent at the one k-point (¼, ¼, ¼). Each run begins with a rough one in PBEsol, which in a charged cell gives a BRMIX warning, as it starts from neutral atoms. Every run is a single point at a structure that r²SCAN relaxed in our DFT code, in a cell that a learned potential had quenched. A defect's structure is a minimum from a search about one site. It needn't be the lowest there, nor its charge the stable one. The cell has one defect for about 100 O, and a uniform background cancels any charge. Its O are matched to the perfect film's by the least movement, which also names any vacant site, and a distance from the defect is from the nearest of that site and its H. r²SCAN and LAK are meta-GGAs, and HSE06 is a screened hybrid. A quadrupole coupling, as NMR sees it, is C_Q = eQV_zz/h, where V_zz is the largest principal value in size of the electric field gradient at the nucleus, with the atoms at rest and no spin. η is that tensor's asymmetry, from 0 to 1, and near 1 the sign of C_Q means little. Q is 2.85783 for ²H, −25.58 for ¹⁷O, 772 for ¹¹⁵In, 107 for ⁷¹Ga and 122 for ⁶⁷Zn, in mb (Pyykkö, Mol. Phys. 116, 1328, 2018), the last good to 8%. The cores are frozen, so their polarisation is left out. The atoms described are any H, any hydroxyl's O, the nearest metal to any H on metal and, where electrons are trapped, the nearby metal or pair of metals whose spheres gain most s electrons in r²SCAN. Beside an H, those must also match the metals that hold the electrons in our DFT code. If that leaves no O or no metal, the most changed one is added, which is that within 4 Å whose 1s level the defect moves most, up or down. In, Ga and Zn count as bonded to O within 2.65, 2.35 and 2.5 Å, and to H within 2.45, 2.2 and 2.25, and H to O within 1.3.", "film's_making": "The film is modelled by 6 cubic, periodic and stoichiometric cells of 150 atoms, with no surface and no hydrogen of their own. A learned potential cooled each from a melt, at 30 K/ps from 1,900 to 700 K, at no pressure. Most compositions were cooled more slowly, but those like this one then tend to crystallise. 2 more of this film's cells were dropped for beginning to crystallise. r²SCAN relaxed the cells to zero pressure, though a cube keeps a shear stress of about 1 GPa, and aged them: it put a vacancy (neutral, and +2) or a proton at each O, or a hydride beside each metal atom, relaxed, undid that and relaxed again, and kept any form that was over 0.04 eV lower with no O–O or metal–metal bond. A wider search can still find lower ones. A sputtered or ALD film isn't made so, and its structure may differ.", "known_errors": "Against PySCF's r²SCAN with all electrons in 11 small molecules, the gradients at In, Ga and Zn were on average 10 to 12% too small with the usual potentials, and 2 to 4% with semicore ones, which free the next s and p shells. With either they were about 4% too small at O, and 3% too large at H. In four cells of amorphous InGaZnO₄, semicore potentials raised In's by 10%, Ga's by 9% and Zn's by 4%. No value here is corrected for that. In five defects' cells with the usual potentials, a cutoff of 600 eV or four k-points moved an element's in r²SCAN by under 1% on average. No larger cell was tried, and no second code has repeated a film.", "lab_check": "Against seven measured couplings of Zn, Ga and O in crystalline oxides and hydroxides, r²SCAN's median miss was 20%, which misses our bar of 15%, LAK's 20% and HSE06's 18%. r²SCAN's were 20 to 26% too small at three Ga, 43% at the one Zn, and up to 17% too large at three O. With semicore potentials, which we tried afterwards, its median miss was 18%. We found none at In or H, or in a film.", "series": "Quadrupole couplings: oxygen vacancies in amorphous In–Zn oxide (In:Zn = 1:5)", "cell": {"name": "cell 6, site 120", "atoms_with_no_defect": "In12 Zn60 O78", "side_Å": 12.22, "film's_density_g/cm³": 5.92}, "charge": "0", "metals_about_the_vacant_site_in_the_perfect_film": "Zn4", "atoms_within_4_Å_of_the_defect_or_described_below,_by_their_numbers_in_this_cell,_xyz_in_Å": "the vacant site: 0.00 0.00 0.00; Zn 38: 1.57 0.14 -0.23; Zn 42: -0.77 1.59 -0.22; Zn 41: 0.09 0.16 1.80; Zn 53: -0.59 -0.22 -2.08; O 87: -2.09 -0.83 -0.93; O 90: 1.54 -0.02 -2.21; Zn 65: -1.95 -1.64 0.89; O 133: 2.16 1.69 0.84; O 117: 1.65 -1.08 2.31; O 80: -0.85 1.76 -2.33; O 111: -1.68 -0.45 2.50; O 84: 2.69 -1.59 -0.37; O 101: -0.51 -2.95 1.23; O 121: -2.63 1.85 0.45; In 4: 1.57 -2.78 0.90; O 135: 0.24 1.70 3.03; O 77: -0.42 3.59 0.06; Zn 19: 1.56 3.46 0.46; Zn 56: -2.89 1.08 2.27; Zn 24: 2.56 -1.82 -2.36; Zn 40: 2.47 1.77 -2.55", "about_this_form": ["In r²SCAN this form's highest filled level lies over the conduction edge or within 0.3 eV of it, so in a larger cell the band may take its electrons."], "nuclei": [{"nucleus": "¹⁷O of atom 121", "is": "the most changed O within 4 Å", "neighbours_(and_how_many_O_each_metal_has)": "Zn at 2.00 Å (4 O), Zn at 2.00 Å (3 O), Zn at 2.14 Å (4 O), In at 2.22 Å (6 O)", "from_the_defect_Å": 3.25, "in_the_perfect_film": "Zn at 1.96 Å (4 O), Zn at 1.97 Å (4 O), In at 2.18 Å (6 O), Zn at 2.35 Å (5 O)", "moved_from_there_Å": 0.1, "in_the_perfect_film_in_r²SCAN": {"C_Q_MHz": -1.59, "η": 0.67}, "C_Q_MHz": {"r²SCAN": 0.81, "LAK": 0.81, "HSE06": 0.96}, "η": {"r²SCAN": 0.49, "LAK": 0.36, "HSE06": 0.52}}, {"nucleus": "⁶⁷Zn of atom 41", "is": "a metal with a share of the trapped electrons", "neighbours": "O at 1.97, 2.00 and 2.07 Å; nearest metal Zn at 2.51 Å", "from_the_defect_Å": 1.81, "in_the_perfect_film": "O at 1.96, 1.98, 2.00 and 2.01 Å; nearest metal Zn at 2.83 Å", "moved_from_there_Å": 0.26, "s_electrons_gained_in_r²SCAN": 0.06, "in_the_perfect_film_in_r²SCAN": {"C_Q_MHz": 14.2, "η": 0.52}, "C_Q_MHz": {"r²SCAN": 10.0, "LAK": 9.9, "HSE06": 9.9}, "η": {"r²SCAN": 0.56, "LAK": 0.66, "HSE06": 0.68}}, {"nucleus": "⁶⁷Zn of atom 38", "is": "a metal with a share of the trapped electrons", "neighbours": "O at 1.97, 1.99 and 2.07 Å; nearest metal Zn at 2.51 Å", "from_the_defect_Å": 1.59, "in_the_perfect_film": "O at 1.94, 1.99, 2.01 and 2.01 Å; nearest metal Zn at 2.85 Å", "moved_from_there_Å": 0.39, "s_electrons_gained_in_r²SCAN": 0.05, "in_the_perfect_film_in_r²SCAN": {"C_Q_MHz": 18.9, "η": 0.95}, "C_Q_MHz": {"r²SCAN": -21.5, "LAK": -21.5, "HSE06": -21.8}, "η": {"r²SCAN": 0.48, "LAK": 0.53, "HSE06": 0.52}}], "other_atoms_within_4_Å": {"columns": "the atom (and its neighbours), its distance from the defect in Å, C_Q in MHz in the perfect film in r²SCAN, the same here in r²SCAN, LAK and HSE06, and η here in r²SCAN", "rows": ["Zn 42 (3 O, was 4 O) 1.78 19.9 12.3 12.9 13.0 0.84", "Zn 53 (4 O) 2.18 -15.8 18.2 18.6 18.6 0.47", "O 87 (Zn3, was Zn4) 2.44 -2.07 -2.88 -2.77 -2.94 0.93", "O 90 (Zn5, was Zn4) 2.70 -4.28 3.05 2.99 3.04 0.52", "Zn 65 (4 O) 2.70 -12.8 8.2 8.3 8.3 0.83", "O 133 (Zn4) 2.87 -2.63 -2.43 -2.39 -2.45 0.68", "O 117 (In2Zn2) 3.04 2.83 2.44 2.30 2.53 0.43", "O 80 (Zn4) 3.04 -3.26 -3.52 -3.39 -3.58 0.54", "O 111 (Zn4) 3.05 2.72 2.50 2.41 2.53 0.94", "O 84 (In2Zn2) 3.15 -2.54 -2.77 -2.57 -3.02 0.34", "O 101 (InZn3) 3.23 -3.05 -2.54 -2.44 -2.68 0.95", "In 4 (5 O) 3.32 -156 -149 -147 -156 0.91", "O 135 (Zn4) 3.48 2.95 2.83 2.72 2.92 0.78", "O 77 (InZn3) 3.62 2.08 2.54 2.35 2.68 0.71", "Zn 19 (4 O) 3.82 -24.3 -22.8 -23.1 -23.7 0.91", "Zn 56 (4 O) 3.83 14.7 16.1 16.5 16.4 0.49", "Zn 24 (5 O, was 4 O) 3.92 -23.5 26.5 27.1 26.8 0.53", "Zn 40 (4 O) 3.97 -19.6 -19.5 -20.0 -20.3 0.69"]}, "run_times": ["r²SCAN ground state, with core levels and field gradients, in VASP, 2 runs (149 to 150 atoms): 363 to 516 s each on 16 vCPUs (AMD EPYC, Intel Xeon).", "LAK ground state, with core levels and field gradients, in VASP (149 atoms): 479 s on 16 vCPUs (AMD EPYC).", "HSE06 ground state, with core levels and field gradients, in VASP (149 atoms): 1,943 s on 16 vCPUs (AMD EPYC)."]}